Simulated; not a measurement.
{"formula": "LaBO3", "space_group": "Pnma", "property": "electronic permittivity and Born charges", "method": {"name": "HSE06 perturbation theory, with the ions held, on the structure from r²SCAN", "program": "dft", "known_error": "In our tests of HSE06 on 19 crystals without moments, the electronic permittivity was typically 2% from the measured one, and at worst 35% too low."}, "notes": ["The indices and the reflectance, at normal incidence, hold well below the gap and above the vibrations, and the polarisability is by Clausius and Mossotti's relation. A single permittivity is a mean over directions, and the single index and the reflectance follow from the mean electronic permittivity. The principal indices are listed lowest first, and the birefringence is their spread.", "Tensors have x along a and y in the plane of a and b, and a Born tensor is that of the atom at its site's listed position, with a row for each direction of the field. An element's sites are numbered in the structure's order.", "The structure's stability wasn't tested in HSE06.", "The remaining notes are on the crystal's structure and ground state.", "The gap in r²SCAN is typically 20 to 30% too narrow, by our tests."], "structure": {"cell": {"a": 5.864, "b": 5.116, "c": 8.266}, "sites": [["La", "4c", 0.2436, 0.25, 0.0845], ["B", "4c", 0.0825, 0.25, 0.7395], ["O", "4c", 0.0958, 0.25, 0.5742], ["O", "8d", 0.0869, 0.0183, 0.8236]], "relaxed_in": "r²SCAN", "starting_structure": "a measured one from the Crystallography Open Database"}, "values": {"electronic_permittivity": 3.4, "refractive_index": 1.84, "principal_refractive_indices": [1.781, 1.871, 1.876], "birefringence": 0.095, "reflectance_below_the_gap": 0.088, "electronic_polarisability_Å3_per_formula_unit": 6.58, "electronic_permittivity_tensor": [[3.17, 0, 0], [0, 3.52, 0], [0, 0, 3.5]], "born_charges_e": [{"site": "La", "mean": 4.12, "tensor": [[4.07, 0, 0.13], [0, 4.15, 0], [-0.16, 0, 4.15]]}, {"site": "B", "mean": 2.0, "tensor": [[0.7, 0, 0.04], [0, 2.64, 0], [-0.03, 0, 2.65]]}, {"site": "O1", "mean": -2.01, "tensor": [[-1.63, 0, -0.33], [0, -1.92, 0], [-0.42, 0, -2.46]]}, {"site": "O2", "mean": -2.06, "tensor": [[-1.57, -0.22, 0.13], [-0.33, -2.43, 0.14], [0.21, 0.18, -2.17]]}]}, "measured": ["Measured: refractive index 1.8 (at 589 nm, least principal value).", "Measured: refractive index 1.877 (powder, at 589 nm, middle principal value, grain immersion in white light)."], "ground_state": {"method": "r²SCAN", "program": "dft", "energy_above_hull_meV_per_atom": 0, "magnetic_order": "none"}, "run_times": {"this_property": ["HSE06 single point (20 atoms, 12 k-points): 12 s on 16 vCPUs (AMD EPYC).", "HSE06 DFPT permittivity and Born charges with their ground state (20 atoms, 12 k-points): 3.8 min on 16 vCPUs (AMD EPYC).", "Together these used 63 vCPU-minutes."]}}